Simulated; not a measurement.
{"formula": "ZnFe2(SeO3)4", "space_group": "Pc", "property": "magnetic ground state among collinear orders", "method": {"name": "r²SCAN+U (U = 2.5 eV on Fe)", "program": "dft", "known_error": "On oxides and halides with a U in our tests, it told rightly whether a magnet has a net moment or is an antiferromagnet in 158 of 184, missed measured ordered moments by 0.3 μB on average, and gave an order to 10 of 11 that really have none. Its competing phases and elements may have used one too. Put on one zero, their energies agreed within 0.13 meV per atom in nine of ten, but about one magnetic run in fifty ended in another state."}, "notes": ["The moments are spins alone, and a site's is that within a sphere whose radius is about 0.4 of its atom's shortest bond.", "A label such as Fe1 counts that element's sites, in the structure's order.", "In our tests on oxides, the gap in r²SCAN with a U missed measured ones by 0.5 eV on average, and was about as often too wide as too narrow."], "caution": "Some of these results are doubtful; see the notes after them.", "values": {"magnetic_order": "antiferromagnetic", "kind_of_order_is_decided_in_this_method": true, "net_moment_μB_per_formula_unit": 0.0, "site_moments_μB": {"Fe1": [3.97, -3.97], "Fe2": [3.99, -3.99], "O1": [0.08, -0.08], "O2": [0.07, -0.07], "O3": [0.05, -0.05], "O4": [0.06, -0.06], "O5": [0.11, -0.11], "O6": [0.08, -0.08], "O7": [0.08, -0.08], "O8": [0.06, -0.06], "O9": [0.11, -0.11], "O10": [0.04, -0.04], "O11": [0.06, -0.06], "O12": [0.04, -0.04]}, "list_of_orders": [{"order": "the ground state's order (spins opposed in all of the Fe2–Fe2 pairs at 5.55 Å, all of the Fe1–Fe1 pairs at 5.57 Å, all of the Fe1–Fe2 pairs at 5.57 Å, none at 5.70 Å and all at 5.75 Å)", "energy_meV_per_magnetic_atom": -16.0}, {"order": "spins opposed in all of the Fe2–Fe2 pairs at 5.55 Å, all of the Fe1–Fe1 pairs at 5.57 Å, none of the Fe1–Fe2 pairs at 5.57 Å, all at 5.70 Å and all at 5.75 Å", "energy_meV_per_magnetic_atom": -15.5}, {"order": "spins opposed in all of the Fe2–Fe2 pairs at 5.55 Å, all of the Fe1–Fe1 pairs at 5.57 Å, all of the Fe1–Fe2 pairs at 5.57 Å, none at 5.70 Å and none at 5.75 Å", "energy_meV_per_magnetic_atom": -15.4}, {"order": "parallel spins", "energy_meV_per_magnetic_atom": 0}]}, "structure": {"cell": {"a": 8.223, "b": 8.033, "c": 8.091, "beta": 92.26}, "sites": [["Zn", "2a", 0.0002, 0.0997, -0.0005], ["Fe", "2a", 0.1629, 0.2621, 0.4055], ["Fe", "2a", 0.6539, 0.2367, 0.8989], ["Se", "2a", 0.3408, 0.0685, 0.1081], ["Se", "2a", 0.4835, 0.4419, 0.5748], ["Se", "2a", 0.7485, 0.1798, 0.3203], ["Se", "2a", 0.9722, 0.4026, 0.7066], ["O", "2a", 0.046, 0.4688, 0.3573], ["O", "2a", 0.1431, 0.305, 0.6476], ["O", "2a", 0.175, 0.19, 0.165], ["O", "2a", 0.2235, 0.0169, 0.449], ["O", "2a", 0.3886, 0.3361, 0.4132], ["O", "2a", 0.4436, 0.215, 0.0086], ["O", "2a", 0.5855, 0.2795, 0.667], ["O", "2a", 0.6393, 0.008, 0.3497], ["O", "2a", 0.6405, 0.4711, 0.9713], ["O", "2a", 0.7981, 0.164, 0.1148], ["O", "2a", 0.8945, 0.2477, 0.8301], ["O", "2a", 0.9347, 0.1291, 0.4134]], "relaxed_in": "r²SCAN+U (U = 2.5 eV on Fe)", "starting_structure": "a calculated one from the Materials Project"}, "ground_state": {"method": "r²SCAN+U", "program": "dft", "energy_above_hull_meV_per_atom": 1}, "notes_on_the_results": {"notes": ["By their coarse meshes of k-points, the list's energies can be several meV off.", "Spins are opposed in all of the Fe2–Fe2 pairs at 5.55 Å and in all of the Fe1–Fe1 pairs at 5.57 Å. The spins form alternating (001) layers, 4.0 Å apart.", "This is the lowest state found from 19 collinear starts. The list's distances and energies, per Fe, are from rougher runs with fewer k-points, on the structure relaxed from parallel spins. With the full k-points, and relaxed only where that promised a gain, this state lies 16.0 meV per Fe below parallel spins. Relaxing this order promised next to no gain, so its structure is the one to which the parallel start relaxed. The list leaves out further states, from −15.4 up."]}}